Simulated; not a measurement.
{"formula": "Ni3P", "space_group": "Cmcm", "property": "surface energy and work function", "of": {"face": "(1 1 2)", "termination": "NiP, with 2 Ni at 0.47 Å beneath it as cut"}, "method": {"name": "r²SCAN on a slab", "program": "dft", "known_error": "In our r²SCAN tests, work functions were 0.2 eV too low on average and up to 0.7 (37 faces of 16 crystals), and five elements' mean surface energies within 21% of measurement; compounds' are untested."}, "notes": ["The slab has no spin, so any moment that Ni would take up at the face is left out.", "The surface stress is rough: in our test on one face of a metal, it went from 0.8 to 1.9 N/m with the mesh and the thickness.", "The cut breaks 36.7 Ni–Ni (2.48 to 2.72 Å) and 20.9 Ni–P (2.22 to 2.30 Å) bonds per nm², for the two new faces together.", "The slab is bare and stoichiometric. A learned potential (PET-OMat) chose its cut and starting positions, from which r²SCAN relaxed it. A reconstruction may have been missed, and no other thickness was tried."], "caution": "The crystal's structure or ground state is in some doubt; see the notes after the results.", "structure": {"cell": {"a": 3.353, "b": 7.785, "c": 6.58}, "sites": [["Ni", "4c", 0, 0.0567, 0.25], ["Ni", "8f", 0, 0.3563, 0.0588], ["P", "4c", 0, 0.7593, 0.25]], "relaxed_in": "r²SCAN", "starting_structure": "a calculated one from the Alexandria database", "slab": {"atoms": 40, "thickness_A": 11.2, "surface_cell": {"a": 4.24, "b": 9.15, "gamma": 100.0}}}, "values": {"surface_energy_J_per_m2": 1.77, "work_function_eV": 4.91, "tensile_surface_stress_averaged_over_directions_N_per_m": 2.5, "outer_atoms_move_out_from_slab_middle_A": {"P": -0.02, "Ni": -0.11}}, "ground_state": {"method": "r²SCAN", "program": "dft", "energy_above_hull_meV_per_atom": 7, "magnetic_order": "none"}, "notes_on_the_results": {"notes": ["The remaining notes are on the crystal's structure and ground state.", "The crystal lies 7 meV per atom above another structure of this formula, a measured one (COD 9011823) in space group I-4."]}, "run_times": {"this_property": ["The learned potential PET-OMat, first guess at the structure, which DFT may not use (8 atoms): 11 s on 4 vCPUs (AMD EPYC).", "The learned potential PET-OMat, screening and relaxations of candidate slabs, 3 runs (at most 112 atoms): from 30 s (1 face) to 2.8 min (13 faces) on 16 vCPUs, summing to 3.9 min.", "r²SCAN relaxation in a fixed cell, 4 runs (cell with vacuum): from 21 s (16 atoms, 121 k-points, 5 steps) to 86 s (32 atoms, 54 k-points, 4 steps) on 16 vCPUs (AMD EPYC), summing to 3.9 min.", "r²SCAN single point, 8 runs: from 14 s (8 atoms, 2,890 k-points) to 2.1 min (32 atoms, 117 k-points, cell with vacuum) on 16 vCPUs (AMD EPYC), summing to 7.2 min.", "Together these used 4.0 vCPU-hours.", "These runs were for 4 cuts of its faces together."]}}